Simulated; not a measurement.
{"formula": "Ba3Cr2O6", "space_group": "R-3c", "property": "band gap and magnetic moments under pressure", "method": {"name": "r²SCAN+U (U = 1 eV on Cr), from cells of slightly less and more volume with the shape and atoms relaxed, at 0 K", "program": "dft", "known_error": "In our tests of r²SCAN on nine mostly stiff crystals without moments, the gap's dE/d ln V was on average 1.0 eV from the measured one and its dE/dP 7 meV per GPa, though a soft crystal's error per GPa can be many times that, and those tests say nothing of a magnet's slopes."}, "notes": ["The remaining notes are on the crystal's structure and ground state.", "In our tests on oxides, the gap in r²SCAN with a U missed measured ones by 0.5 eV on average, and was about as often too wide as too narrow.", "r²SCAN+U can choose the wrong magnetic order, or give one to a crystal that really has none."], "caution": "Some of these results are doubtful; see the notes after them.", "structure": {"cell": {"a": 10.179, "c": 10.856}, "sites": [["Ba", "18e", 0.3667, 0, 0.25], ["Cr", "6a", 0, 0, 0.25], ["Cr", "6b", 0, 0, 0], ["O", "36f", 0.0297, 0.1625, 0.3798]], "relaxed_in": "r²SCAN+U (U = 1 eV on Cr)", "starting_structure": "a guess, made by putting other elements into another crystal's structure, and relaxing or resizing it with learned potentials"}, "values": {"gap_slope_with_pressure_meV_per_GPa": 15.6, "gap_slope_with_log_volume_eV": -1.79, "least_direct_gap_slope_with_log_volume_eV": -0.42, "log_moment_slope_with_log_volume": 0.23, "hydrostatic_bulk_modulus_GPa": 114}, "ground_state": {"method": "r²SCAN+U", "program": "dft", "energy_above_hull_meV_per_atom": 0, "band_gap_eV": 2.6, "magnetic_order": "ferrimagnetic"}, "notes_on_the_results": {"notes": ["With 2% less and more volume (steps of 0.02 in ln V), and the shape and atoms relaxed, in the same magnetic order, the pressure changes by +2.39 and −2.18 GPa, which is a bulk modulus of 114 GPa. Each 1% of volume changes a by 0.34% and c by 0.32%.", "The r²SCAN+U gap changes by +36 meV when squeezed and by −35 meV when stretched, so dE/d ln V is −1.79 eV and dE/dP is 15.6 meV per GPa.", "The least direct gap changes by +7 meV when squeezed and by −9 meV when stretched, so its dE/d ln V is −0.42 eV and its dE/dP is 3.7 meV per GPa.", "The integral of the spin density's size, which is 0.56 μB per atom, changes by −0.47% when squeezed and by +0.47% when stretched, so d ln m/d ln V is 0.23.", "A slope of under 1 eV in the volume is within the method's error, so even its sign is unsure."]}, "run_times": {"this_property": ["r²SCAN+U relaxation in a fixed cell, 5 runs (22 atoms, 128 k-points, spin-polarised): from 17 s (1 step) to 34 s (4 steps) on 16 vCPUs (AMD EPYC), summing to 2.0 min.", "r²SCAN+U single point with band energies, 3 runs (22 atoms, 128 k-points, bands at 26 k-points, spin-polarised): 14 to 18 s each on 16 vCPUs (AMD EPYC), summing to 50 s.", "Together these used 45 vCPU-minutes."]}}